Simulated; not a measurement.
{"formula": "SrNb2O6", "space_group": "P2_1/c", "property": "point defect", "of": {"defect": "Li on Sr's site"}, "method": {"name": "HSE06 supercell at one k-point, with the atoms held where r²SCAN left them after a search in PBEsol, and corrected for its size", "program": "VASP 6.6.1, with our DFT code for the band gap and the permittivities, and pydefect 0.10.1 for the correction", "known_error": "Only two deep acceptors' levels were checked, which were 0.06 and 0.13 eV deeper than measured."}, "notes": ["Charges from +3 to −1 were calculated, in a supercell of 72 atoms whose images lie 9.5 Å apart. There, at one mean-value k-point, away from Γ, VASP relaxed 16 defect structures with PBEsol, and then, with r²SCAN, the best at each charge that the defect held. A relaxation stops, often at its first step in the second functional, once it is predicted to gain under 4 meV more in the first or 8 meV in the second, and that gain is counted. One that runs out of steps may have up to 50 meV left. The size correction (after Kumagai and Oba) uses a static permittivity of 16 to 51 by axis.", "VASP then ran HSE06 on six of the defect's structures and on the perfect cell, with the atoms held. Those are the states that were stable in r²SCAN or might become so, and the hybrid hasn't tested any other charge. The valence-band top is the perfect cell's highest level, moved by r²SCAN's step from its k-point to the true top, and the gap of 4.5 eV is HSE06's by our DFT code.", "In such a compound of Nb, HSE06's gap may be too wide as well as too narrow, and the levels' depths err with it.", "The remaining notes are on the crystal's structure and ground state.", "In a wide-gap oxide of Ti, V, Nb, Ta, Mo or W, the gap in r²SCAN is typically 0 to 15% below the measured edge of absorption, by our tests."], "caution": "Some of these results are doubtful; see the notes after them.", "values": {"host_band_gap_eV": 4.53, "stable_charges": null, "transition_levels": [{"charges": "+3/+2", "above_valence_band_eV": 1.14, "below_conduction_band_eV": 3.39}, {"charges": "+2/-1", "above_valence_band_eV": null, "below_conduction_band_eV": null}]}, "structure": {"cell": {"a": 7.717, "b": 5.601, "c": 11.046, "beta": 90.32}, "sites": [["Sr", "4e", 0.2499, 0.0352, 0.0391], ["Nb", "4e", 0.0122, 0.5258, 0.144], ["Nb", "4e", 0.4765, 0.0336, 0.3573], ["O", "4e", 0.0336, 0.7187, 0.9743], ["O", "4e", 0.0483, 0.6373, 0.712], ["O", "4e", 0.2486, 0.1408, 0.3711], ["O", "4e", 0.2508, 0.0328, 0.6462], ["O", "4e", 0.4491, 0.6421, 0.7129], ["O", "4e", 0.4668, 0.7195, 0.9743]], "relaxed_in": "r²SCAN", "starting_structure": "a measured one from the Crystallography Open Database"}, "ground_state": {"method": "r²SCAN", "program": "our DFT code", "energy_above_hull_meV_per_atom": 0, "magnetic_order": "none"}, "notes_on_the_results": {"notes": ["The study in r²SCAN has these doubts. The closed shell at a charge of +1 came out unstable beside a stable open one, from whose structure it wasn't started. So a lower form or spin of it may have been missed, and its energy and levels aren't settled. The hybrid ran only on its structures, so a level beside a charge of +1 isn't settled here either.", "As the Fermi level rises through the gap, the defect's charge seems to go from +3 to +2, then −1. (+3/+2) lies 1.14 eV above the valence-band top and 3.39 eV below the conduction-band bottom. (+2/−1) isn't settled, and came out 1.27 eV above the valence-band top and 3.26 eV below the conduction-band bottom. It takes more than one electron at once (negative U), and there the charge +1 lies 0.45 eV higher and 0 lies 0.22 eV higher.", "Counting from the valence-band top, the study from r²SCAN's energies, in the same gap, has (+3/+2) at 1.08 eV; (+2/−1) at 1.17 eV. Not all of that study's levels are settled.", "At a charge of −1, it has 3 O at 2.07 to 2.39 Å, where Sr had 8 O at 2.54 to 2.69 Å (of which 5 O are now 2.94 to 3.52 Å away), and lies 0.8 Å off the site. At a charge of +2, with one unpaired electron and 70% of the atoms' spin on one O, it has 5 O at 2.04 to 2.69 Å, where Sr had 8 O at 2.54 to 2.69 Å (of which 3 O are now 2.83 to 3.13 Å away), and lies 0.8 Å off the site, and one O atom has moved 1.9 Å towards the defect's site. At a charge of +3, it has 6 O at 1.99 to 2.85 Å, where Sr had 8 O at 2.54 to 2.69 Å (of which 2 O are now 3.01 to 3.23 Å away), and lies 0.8 Å off the site, and one O atom has moved 2.1 Å off its site.", "At a charge of +2, HSE06 leaves a force of 1.5 eV/Å, net of any in the perfect cell, on an atom, so that state might gain up to some tenths of an eV by relaxing.", "Places off the site weren't searched at a charge of −1, and so small an ion may lie lower at one. This Li has no valence electron left to give once the defect's charge is −1, so at +3 the further holes are on the host's atoms, some of which may have formed a new bond. Only the nearest neighbours are listed, so longer bonds may be left out."]}, "run_times": {"this_property": ["Our DFT code, r²SCAN single point, 2 runs (36 atoms): 22 s (24 k-points) and 54 s (90 k-points) on 4 vCPUs (Intel Xeon 6975P-C).", "Our DFT code, HSE06 single point (36 atoms, 18 k-points): 1.7 min on 16 vCPUs (AMD EPYC 9R45).", "Our DFT code, r²SCAN single point with band energies (36 atoms, 48 k-points, bands at 4 k-points): 35 s on 4 vCPUs (Intel Xeon 6975P-C).", "Our DFT code, r²SCAN DFPT Γ-point phonons, permittivity and Born charges with their ground state (36 atoms, 24 k-points, further k-points of its own for the field's response): 7 s on one H100 GPU.", "pydefect, finite-size charge corrections, 30 runs: 2 to 3 s each on 4 vCPUs, summing to 70 s.", "Its runs, timed or not, include those on the perfect crystal, and the semilocal search for the defect's structures."]}}